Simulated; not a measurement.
{"material": "amorphous Sb₃₄Ge₁₅Se₅₁", "nominal_atomic_percent": {"Ge": 15.0, "Sb": 34.0, "Se": 51.0}, "how_its_cells_were_made": "A learned potential (a NEP) cooled 6 melts of about 100 atoms (starting temperature 1200 K) at 0.7 K/ps, under 0.3 GPa, and another, PET-MAD, annealed them. VASP, in r²SCAN+rVV10 without spin, then relaxed each glass's atoms and volume at 0 K. The melts were cooled under a load, which was chosen to bring six trial glasses near their measured densities. So fast a quench leaves more disorder than a real glass has, and the composition may really crystallise or unmix.", "cell": "Number 2 of 6. One cell's values scatter about the glass's.", "atoms_in_the_cell": {"Ge": 15, "Sb": 34, "Se": 51}, "structure": {"method": "A learned potential's quench, last relaxed in r²SCAN+rVV10 by our DFT code.", "cubic_cell_side_angstrom": 14.417, "positions_angstrom": {"Ge": [[10.34, 5.08, 6.72], [0.65, 8.58, 5.14], [7.72, 14.23, 14.01], [1.2, 12.36, 4.65], [0.78, 11.13, 1.39], [10.33, 8.43, 12.5], [11.73, 8.3, 1.27], [12.47, 3.67, 3.36], [11.68, 0.31, 9.78], [5.16, 6.27, 0.77], [0.26, 4.61, 12.34], [1.79, 12.37, 8.04], [4.22, 8.81, 2.92], [7.12, 6.64, 7.5], [3.54, 0.28, 5.77]], "Sb": [[9.08, 2.04, 2.38], [1.25, 2.56, 3.82], [5.76, 10.44, 13.12], [11.18, 13.48, 5.93], [2.61, 11.85, 12.97], [3.81, 0.14, 10.65], [4.95, 2.43, 0.47], [0.08, 1.12, 12.38], [5.77, 11.66, 4.76], [7.07, 4.3, 1.05], [1.02, 5.27, 4.84], [1.78, 9.96, 9.26], [12.53, 1.77, 6.11], [8.27, 11.6, 14.07], [7.76, 11.95, 6.91], [5.17, 3.31, 6.15], [9.92, 1.38, 14.1], [10.42, 5.2, 13.89], [7.35, 6.35, 4.81], [6.6, 7.88, 12.01], [11.68, 13.87, 0.86], [3.93, 3.39, 3.07], [1.91, 7.58, 0.34], [9.8, 12.07, 11.71], [5.77, 3.95, 10.17], [14.32, 0.65, 0.82], [3.04, 2.98, 10.32], [8.07, 13.84, 10.09], [12.38, 4.15, 9.58], [5.16, 8.95, 9.73], [8.85, 9.64, 3.6], [12.86, 8.49, 7.94], [3.04, 6.1, 2.75], [13.78, 8.22, 11.72]], "Se": [[12.68, 5.4, 7.19], [7.61, 11.79, 2.93], [9.91, 6.7, 5.03], [14.15, 6.26, 14.0], [6.0, 2.09, 8.37], [1.4, 13.48, 10.15], [14.1, 3.23, 1.45], [9.62, 10.44, 6.01], [11.26, 0.62, 3.19], [12.18, 9.66, 13.42], [13.39, 1.74, 8.78], [4.02, 13.09, 7.47], [0.06, 12.03, 13.74], [4.64, 6.35, 12.78], [6.13, 8.43, 1.31], [13.35, 5.98, 3.54], [10.95, 6.46, 11.4], [5.66, 0.99, 5.04], [1.04, 7.88, 7.73], [12.78, 3.18, 12.46], [6.64, 0.52, 11.96], [9.19, 9.67, 10.83], [13.86, 12.16, 3.1], [12.48, 13.91, 11.88], [0.21, 5.37, 10.07], [1.8, 8.85, 12.17], [7.23, 8.95, 8.17], [2.3, 2.1, 6.53], [8.9, 5.48, 8.6], [2.36, 10.41, 5.21], [7.54, 3.81, 5.04], [5.03, 5.83, 8.45], [8.12, 4.32, 13.08], [0.17, 8.89, 1.9], [10.98, 10.38, 2.32], [5.6, 9.07, 4.99], [8.7, 14.23, 6.0], [6.18, 0.3, 1.37], [2.32, 3.54, 12.83], [5.66, 11.39, 10.6], [13.69, 10.4, 9.86], [0.18, 13.32, 6.54], [11.38, 12.78, 8.51], [9.7, 1.52, 10.1], [10.32, 4.39, 2.32], [9.29, 7.6, 0.1], [3.14, 0.0, 13.18], [12.92, 9.69, 5.71], [2.85, 13.77, 3.7], [3.12, 11.26, 1.1], [10.18, 2.71, 6.44]]}}, "density": {"method": "The volume that VASP's r²SCAN+rVV10 gave after the learned potential's quench.", "known_error": "It was about 4% under the measured density in 32 chalcogenide glasses and films.", "g_per_cm3": 5.13}, "thermal_conductivity": {"method": "Calculated by the harmonic theory of Allen and Feldman, in r²SCAN+rVV10 without spin, by our plane-wave PAW DFT code. That relaxed the cell's atoms again at its volume, to 0.003 eV/Å, and found its force constants by perturbation theory, at 300 eV and Γ. They were interpolated to 4×4×4 wavevectors, with the long-ranged forces of the Born charges. A mode's diffusivity sums its couplings to the others by the heat flux, and we gave that sum's delta function a Gaussian's standard deviation of 0.35 meV, which is four spacings of the lower half of the modes. The modes have Bose–Einstein statistics, and the structure is frozen at every temperature. Anharmonicity, the long free paths of sound waves, any electrons' heat and a film's interfaces are left out.", "known_error": "It usually reads low, and it failed its check on changes. For about 35 chalcogenide glasses and films at room temperature, it gave a median of about 0.75 of the measured value, and 0.6 to 1.15 for eight in ten. Most bulk selenides read about 0.7, as did Ge₂Sb₂Te₅, the best-measured film, while one laboratory's films and two Te-rich glasses mostly read high. It followed the changes among bulk Ge–Ga–Se glasses, but among like tellurides it did worse than assuming none. Other temperatures are unchecked, and many such glasses soften or crystallise below 600 K.", "at_300_k_w_per_m_k": 0.159, "along_x_y_and_z_at_300_k_w_per_m_k": [0.153, 0.171, 0.154], "by_temperature_w_per_m_k": {"100 K": 0.146, "150 K": 0.154, "200 K": 0.157, "250 K": 0.158, "300 K": 0.159, "400 K": 0.16, "500 K": 0.161, "600 K": 0.161}}, "dielectric_response": {"method": "Perturbation theory in r²SCAN+rVV10 by our DFT code, on one shifted k-point, with the ions' part from the harmonic modes at Γ. One soft mode can dominate that part in a cell.", "known_error": "These weren't checked against measurements, and defect levels in a quenched cell's gap can inflate them. In 99 chalcogenide cells the electronic constant was a median 6% above that of a method in VASP, and the static one 9%. In this cell, the program warned that the k-points may be too few for this response.", "electronic_dielectric_constant": 12.8, "static_dielectric_constant": 28.9, "mean_born_charges_e": {"Ge": 2.35, "Sb": 1.96, "Se": -2.0}}, "run_times": ["r²SCAN+rVV10 relaxation, perturbation theory with a field and Allen–Feldman sums in our DFT code (100 atoms): 1,010 s on 16 vCPUs (AMD EPYC)."]}